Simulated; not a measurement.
{"formula": "Pd3Ag13", "space_group": "Amm2", "property": "relaxed structure and formation energy", "method": {"name": "r²SCAN", "program": "dft", "known_error": "On alloys and other crystals with few anions or none in our tests, it missed measured formation enthalpies by 0.05 eV per atom and volumes by 1.5% on average. Its competing phases and elements may have used any of our builds. Put on one zero, their energies agreed within 0.13 meV per atom in nine of ten, but about one magnetic run in fifty ended in another state."}, "notes": ["A learned potential took the relaxation's first steps, and DFT finished it. No distortion of lower symmetry was looked for, except any that an order of spins or orbitals brings, so the crystal may be unstable against one.", "The hull is built from a list of measured and predicted phases of these elements, in the same method. Most of those were relaxed by a learned potential and then loosely by DFT, which in a few left the potential's cell as it was.", "In our tests the cohesive energies of 22 transition metals missed by 0.4 eV per atom on average, and a compound carries its elements' errors in proportion.", "The states at the Fermi level are averaged over about 0.1 eV.", "A label such as Pd1 counts that element's sites, in the structure's order.", "The formation energy is relative to fcc Pd (ferromagnetic in r²SCAN, unlike the real metal; the moments lower that metal by about 10 meV per Pd atom) and fcc Ag.", "Our list of phases has no other structure of this formula, so none was compared."], "structure": {"cell": {"a": 8.172, "b": 8.015, "c": 8.182}, "sites": [["Pd", "2a", 0, 0, 0], ["Pd", "4c", 0.2498, 0, 0.2503], ["Ag", "2a", 0, 0, 0.4982], ["Ag", "2b", 0.5, 0, 0.0022], ["Ag", "2b", 0.5, 0, 0.499], ["Ag", "4c", 0.248, 0, 0.7508], ["Ag", "4d", 0, 0.2464, 0.2494], ["Ag", "4e", 0.5, 0.2479, 0.2505], ["Ag", "8f", 0.2479, 0.2482, 1.0004]], "relaxed_in": "r²SCAN", "before_relaxation": {"source": "a calculated one from the Alexandria database", "space_group": "Amm2", "cell": {"a": 8.384, "b": 7.953, "c": 8.312}, "sites": [["Pd", "2a", 0, 0, 0], ["Pd", "4c", 0.2491, 0, 0.2493], ["Ag", "2a", 0, 0, 0.497], ["Ag", "2b", 0.5, 0, 0.0021], ["Ag", "2b", 0.5, 0, 0.4977], ["Ag", "4c", 0.2482, 0, 0.7505], ["Ag", "4d", 0, 0.2469, 0.2487], ["Ag", "4e", 0.5, 0.2478, 0.2498], ["Ag", "8f", 0.2477, 0.2484, 0.9999]]}}, "values": {"formation_energy_eV_per_atom": -0.052, "energy_above_hull_meV_per_atom": 5, "cohesive_energy_eV_per_atom": 3.15, "band_gap_eV": 0.0, "states_at_fermi_level_per_eV_per_atom": 0.27, "unenhanced_sommerfeld_coefficient_mJ_per_K2_per_mol_of_atoms": 0.63, "density_g_per_cm3": 10.67, "volume_Å3_per_atom": 16.75, "magnetic_order": "none", "dimensions_of_bonding": 3, "is_polar": true, "nearest_neighbours_Å": {"Ag–Ag": 2.84, "Pd–Ag": 2.84}, "neighbours": {"Pd1": "10 Ag (6 at 2.84, 2 at 2.87 and 2 at 2.89 Å) and 2 Pd at 2.89 Å [cuboctahedron]", "Pd2": "11 Ag at 2.84 to 2.88 Å and 1 Pd at 2.89 Å [cuboctahedron]", "Ag1, Ag2, Ag3 and Ag6": "10 Ag at 2.84 to 2.91 Å and 2 Pd at 2.85 to 2.88 Å [cuboctahedron]", "Ag4": "11 Ag at 2.85 to 2.91 Å and 1 Pd at 2.87 Å [cuboctahedron]", "Ag5": "8 Ag (1 at 2.84, 4 at 2.87 and 3 at 2.89 Å) and 4 Pd (3 at 2.84 and 1 at 2.89 Å) [cuboctahedron]", "Ag7": "3 Pd (1 at 2.84, 1 at 2.85 and 1 at 2.87 Å) and 9 Ag at 2.85 to 2.90 Å [cuboctahedron]"}, "lowest_mixture_of_other_formulas": [{"formula": "PdAg5", "space_group": "Cmmm", "share_of_atoms": 0.75, "formation_energy_eV_per_atom": -0.052, "structure_is_from": "Alexandria"}, {"formula": "PdAg3", "space_group": "P4/mmm", "share_of_atoms": 0.25, "formation_energy_eV_per_atom": -0.075, "structure_is_by_analogy": true}], "energy_above_that_mixture_meV_per_atom": 5}, "notes_on_the_results": {"notes": ["The relaxed crystal is itself among the listed phases, one from Alexandria.", "No lower state came from starting with parallel spins."]}, "run_times": {"relaxation_and_ground_state": ["The learned potential PET-MAD, first guess at the structure, which DFT may not use (16 atoms): 13 s on 4 vCPUs (AMD EPYC).", "r²SCAN single point, 4 runs (16 atoms): from 43 s (108 k-points, light settings) to 86 s (108 k-points, spin-polarised, light settings) on 4 vCPUs (Intel Xeon), summing to 4.2 min.", "r²SCAN single point (16 atoms, 360 k-points): 18 s on 16 vCPUs (AMD EPYC).", "r²SCAN relaxation (16 atoms, 150 k-points, 5 steps): 55 s on 16 vCPUs (Intel Xeon).", "r²SCAN single point with band energies (16 atoms, 192 k-points, bands at 144 k-points): 25 s on 16 vCPUs (AMD EPYC).", "Together these used 44 vCPU-minutes."]}}